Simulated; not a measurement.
{"material": "amorphous SiO₂/largely crystalline HfO₂ with an oxide layer of 75% Ac and 25% Ce", "family": "dipole layers between amorphous silica and largely crystalline hafnia", "design": {"dopant": "Ac", "codopant": "Ce", "share": 25}, "added_cations_1e14_per_cm2": {"Ac": 5.44, "Ce": 1.81}, "method": "Learned potentials made this structure. NEP89 quenched the two films, and PET-MAD relaxed them, and then, with every mass set to 25 u, melted the middle of the stack at 5000 K, held it at 3200 K for 4.5 ps, cooled it to 1400 K in 9 ps and then to 100 K, and relaxed it. r²SCAN at 500 eV (PAW, Γ point, dipole correction) then relaxed it for up to 12 steps, towards 0.12 eV/Å. Atoms tagged 0 stayed where the potentials put them, and those tagged 2 moved as one body. The undoped stacks' and crystalline oxides' values were calculated beforehand in the DFT code, with the same PAW files. A threshold shift is the vacuum step of a blank, which is the same stack with a layer of HfO₂, less this stack's.", "check_against_measurements": "This method missed its check: for six elements, differences between mean shifts were 0.32 V off, where 0.25 was allowed and predicting no change gives 0.44. That supports a large change's direction, and not its size. The other quantities are unchecked. No measured shift was compared for Ac. No measured shift was compared for Ce.", "limits": "There is no silicon channel, gate metal or fixed charge, and the layer was put at the interface by hand. The potentials have no explicit long-range electrostatics. PET-MAD's energies favour large dipoles more than r²SCAN's do, so it probably exaggerates differences between layers. The slab's free faces can set its gap. The melt's height is fixed by an assumed volume for each oxide, which the added thickness mostly repeats.", "note": "This is one small glass. Its step scatters from glass to glass by 0.6 to 1.2 V, depending on the layer, so only the mean of many is a prediction. A state's shares are as the DFT code divides it among the atoms, and another division would give other shares.", "zero_of_the_shifts": "The blank only adds HfO₂ to HfO₂, which should shift nothing, yet its vacuum step lies 0.26 ± 0.05 V from that of the stack with no layer, for an unknown cause. So the zero of these shifts is unsure by about that much, and those from the blank were mostly more negative than the measured ones.", "threshold_shift_of_all_cells_V": {"mean": -0.518, "standard_error": 0.067, "cells": 126, "mean_from_the_stack_with_no_layer": -0.249}, "r2SCAN": {"vacuum_step_hafnia_less_silica_eV": -0.96, "slab_gap_eV": 2.138, "highest_filled_state_shares": {"O": 0.93, "Si": 0.04, "Hf": 0.0, "Ce": 0.01, "Ac": 0.02}, "lowest_empty_state_shares": {"O": 0.05, "Si": 0.0, "Hf": 0.0, "Ce": 0.94, "Ac": 0.0}, "threshold_shift_V": -0.862, "largest_force_left_eV_per_angstrom": 0.07, "dopants": {"Ac": {"effective_coordination_number": 5.81, "oxygen_bond_angstrom": 2.575, "share_of_its_oxygens_on_Si": 0.52, "share_of_its_oxygens_on_Hf": 0.37}, "Ce": {"effective_coordination_number": 4.27, "oxygen_bond_angstrom": 2.164, "share_of_its_oxygens_on_Si": 0.12, "share_of_its_oxygens_on_Hf": 0.62}}, "Si_O_Si_bridges": 43, "oxygens_on_one_Si": 10, "O_O_bonds": 0}, "structure_from_the_learned_potentials": {"cell_angstrom": [10.5, 10.5, 30.0], "elements": "O O Si O O O O O O Si Si Si Si O O Si O Si O O O Si Si O O Si O O Si O O O O Si O Si Si O O Si O O O O O O O O Si O O O Si O O O O Si Si Si Si O Si Si O O O O O Si O O Hf O O Hf O Hf Hf O O O Hf Hf O O Hf O Hf O Hf O O O Hf O Hf O O O O O Hf O O O O O O O O O O O O O O O O Hf O O Hf Hf O O O Hf O O Hf Hf O O O Hf O O Hf Hf O Hf Hf Hf O Ce Ac O O O Ac O Ac O O O Ac O O Ac Ac O O O Ce", "tags": "110010010100100011101110111010101001111001101001011001010110000100111010212121212121211122222212111112212222111211112111111211222211222212212122111111111111111111111", "positions_angstrom": [[1.351, 2.942, 18.765], [4.326, 8.578, 10.049], [0.344, 5.976, 6.344], [9.718, 9.804, 5.533], [4.447, 2.629, 10.814], [4.152, 6.838, 8.031], [7.251, 0.693, 5.417], [9.861, 4.028, 12.693], [0.529, 8.757, 7.651], [7.891, 1.572, 10.325], [0.458, 9.596, 9.023], [3.5, 6.407, 6.604], [5.363, 5.606, 12.911], [6.832, 5.11, 6.894], [0.654, 3.058, 8.076], [5.507, 4.121, 6.762], [7.124, 0.15, 9.897], [9.753, 8.429, 11.394], [7.936, 5.561, 9.368], [6.113, 8.684, 8.036], [0.519, 2.473, 10.761], [5.45, 3.461, 9.842], [6.863, 5.871, 10.569], [4.323, 5.068, 6.147], [10.307, 9.886, 12.02], [1.335, 9.319, 11.685], [6.892, 5.593, 12.233], [5.189, 3.599, 8.27], [0.13, 2.067, 9.258], [5.562, 2.706, 5.89], [5.521, 5.019, 10.258], [8.28, 10.356, 7.62], [8.663, 1.652, 11.793], [6.818, 10.139, 8.303], [4.544, 0.043, 5.5], [1.984, 1.032, 13.448], [4.55, 2.561, 12.463], [5.432, 9.007, 12.524], [9.697, 8.813, 9.806], [5.759, 1.071, 6.054], [3.595, 9.379, 7.651], [4.445, 6.722, 12.062], [6.878, 2.803, 10.196], [9.48, 6.137, 7.274], [2.14, 0.682, 15.009], [8.721, 3.647, 7.624], [3.735, 7.748, 5.642], [1.688, 9.486, 10.122], [0.486, 8.895, 6.017], [9.039, 1.853, 9.262], [8.62, 7.845, 12.301], [1.92, 6.02, 6.822], [4.563, 8.34, 8.455], [8.559, 8.475, 15.325], [1.916, 9.595, 5.572], [4.762, 4.114, 12.928], [0.292, 7.362, 5.448], [5.188, 8.009, 11.302], [8.711, 1.685, 16.146], [8.717, 0.44, 6.149], [3.476, 9.358, 6.023], [0.119, 4.393, 5.865], [10.071, 3.192, 6.859], [10.101, 2.561, 12.157], [9.642, 1.796, 6.147], [0.574, 0.648, 8.647], [0.78, 7.739, 11.798], [0.521, 1.666, 13.196], [5.587, 1.615, 13.259], [8.234, 5.179, 7.761], [6.519, 7.451, 10.528], [5.866, 0.78, 7.65], [6.667, 5.922, 23.056], [1.301, 8.196, 18.626], [4.918, 7.035, 22.766], [8.383, 4.767, 17.228], [6.666, 4.549, 24.529], [4.965, 4.611, 20.491], [1.42, 3.258, 24.157], [6.58, 8.714, 19.702], [3.169, 4.549, 24.527], [6.708, 0.43, 20.972], [8.418, 8.508, 24.152], [2.995, 1.601, 19.185], [1.421, 9.764, 22.57], [3.433, 8.499, 20.061], [6.76, 1.878, 18.851], [3.699, 3.647, 15.723], [3.167, 5.922, 23.054], [3.168, 9.799, 24.528], [10.168, 0.675, 23.052], [10.168, 4.552, 24.529], [3.168, 2.108, 24.583], [6.668, 7.358, 24.581], [1.376, 9.465, 20.404], [1.42, 4.513, 22.573], [10.152, 6.923, 19.061], [10.16, 3.176, 20.68], [6.525, 3.227, 20.326], [3.131, 0.383, 20.889], [5.555, 9.551, 15.425], [8.416, 4.513, 22.574], [8.418, 3.258, 24.156], [10.131, 8.344, 20.618], [10.168, 2.11, 24.581], [3.167, 7.358, 24.579], [4.918, 1.787, 22.766], [10.168, 7.361, 24.58], [8.407, 0.625, 19.108], [3.737, 7.205, 16.937], [10.207, 5.681, 20.844], [8.416, 9.763, 22.568], [8.389, 5.783, 19.035], [10.209, 0.378, 20.892], [1.228, 7.862, 14.842], [1.001, 4.414, 15.218], [8.418, 7.038, 22.765], [4.62, 5.6, 18.772], [6.662, 5.65, 21.006], [8.407, 9.56, 20.354], [7.316, 1.137, 16.853], [3.368, 3.24, 20.296], [10.158, 1.733, 19.263], [6.668, 0.672, 23.056], [5.908, 3.242, 17.535], [4.995, 0.733, 18.955], [10.167, 9.801, 24.522], [1.419, 8.508, 24.153], [4.918, 9.76, 22.572], [1.42, 1.79, 22.766], [8.353, 4.411, 20.499], [1.431, 4.343, 20.415], [4.919, 4.511, 22.571], [6.669, 2.108, 24.582], [6.669, 9.799, 24.528], [4.919, 8.506, 24.155], [9.805, 6.071, 16.896], [8.418, 1.789, 22.765], [3.168, 0.673, 23.057], [3.022, 6.944, 18.849], [1.418, 7.038, 22.764], [5.052, 9.793, 20.466], [10.167, 5.924, 23.057], [4.919, 3.257, 24.154], [1.409, 5.666, 18.866], [1.594, 2.891, 16.247], [6.958, 8.313, 17.121], [8.97, 0.692, 14.918], [3.114, 5.748, 20.89], [6.919, 5.92, 16.605], [7.549, 9.839, 13.513], [3.06, 2.111, 12.948], [10.159, 6.064, 14.164], [9.025, 8.565, 18.359], [3.155, 1.604, 17.233], [8.581, 3.284, 15.845], [0.104, 9.374, 16.274], [10.083, 1.494, 17.084], [5.202, 6.207, 14.418], [5.04, 1.484, 15.738], [3.724, 8.238, 14.522], [2.345, 10.049, 12.696], [1.313, 0.377, 18.976], [8.552, 3.195, 18.694], [4.872, 5.101, 16.567]]}, "structure_after_r2SCAN": {"cell_angstrom": [10.5, 10.5, 30.0], "elements": "O O Si O O O O O O Si Si Si Si O O Si O Si O O O Si Si O O Si O O Si O O O O Si O Si Si O O Si O O O O O O O O Si O O O Si O O O O Si Si Si Si O Si Si O O O O O Si O O Hf O O Hf O Hf Hf O O O Hf Hf O O Hf O Hf O Hf O O O Hf O Hf O O O O O Hf O O O O O O O O O O O O O O O O Hf O O Hf Hf O O O Hf O O Hf Hf O O O Hf O O Hf Hf O Hf Hf Hf O Ce Ac O O O Ac O Ac O O O Ac O O Ac Ac O O O Ce", "tags": "110010010100100011101110111010101001111001101001011001010110000100111010212121212121211122222212111112212222111211112111111211222211222212212122111111111111111111111", "positions_angstrom": [[1.573, 3.032, 18.547], [4.309, 8.571, 10.037], [0.344, 5.976, 6.344], [9.718, 9.804, 5.533], [4.441, 2.608, 10.771], [4.152, 6.838, 8.031], [7.251, 0.693, 5.417], [9.89, 4.011, 12.643], [0.529, 8.757, 7.651], [7.905, 1.58, 10.311], [0.458, 9.596, 9.023], [3.5, 6.407, 6.604], [5.398, 5.582, 12.848], [6.832, 5.11, 6.894], [0.654, 3.058, 8.076], [5.507, 4.121, 6.762], [7.125, 0.164, 9.882], [9.788, 8.366, 11.329], [7.958, 5.551, 9.354], [6.113, 8.684, 8.036], [0.552, 2.491, 10.723], [5.458, 3.457, 9.834], [6.87, 5.864, 10.535], [4.323, 5.068, 6.147], [10.349, 9.821, 11.976], [1.374, 9.262, 11.626], [6.919, 5.556, 12.172], [5.189, 3.599, 8.27], [0.133, 2.064, 9.248], [5.562, 2.706, 5.89], [5.52, 5.022, 10.214], [8.28, 10.356, 7.62], [8.713, 1.631, 11.756], [6.818, 10.139, 8.303], [4.544, 0.043, 5.5], [2.046, 0.96, 13.376], [4.624, 2.542, 12.41], [5.458, 9.016, 12.451], [9.683, 8.82, 9.765], [5.759, 1.071, 6.054], [3.595, 9.379, 7.651], [4.471, 6.706, 12.02], [6.895, 2.817, 10.195], [9.48, 6.137, 7.274], [2.128, 0.555, 14.924], [8.721, 3.647, 7.624], [3.735, 7.748, 5.642], [1.712, 9.454, 10.065], [0.486, 8.895, 6.017], [9.04, 1.861, 9.236], [8.661, 7.742, 12.2], [1.92, 6.02, 6.822], [4.563, 8.34, 8.455], [8.736, 8.462, 15.135], [1.916, 9.595, 5.572], [4.773, 4.105, 12.858], [0.292, 7.362, 5.448], [5.203, 7.998, 11.264], [8.897, 1.792, 15.967], [8.717, 0.44, 6.149], [3.476, 9.358, 6.023], [0.119, 4.393, 5.865], [10.071, 3.192, 6.859], [10.142, 2.551, 12.12], [9.642, 1.796, 6.147], [0.574, 0.648, 8.647], [0.82, 7.68, 11.689], [0.624, 1.652, 13.098], [5.757, 1.649, 13.114], [8.234, 5.179, 7.761], [6.516, 7.438, 10.466], [5.866, 0.78, 7.65], [6.893, 6.008, 22.827], [1.517, 8.28, 18.437], [5.144, 7.122, 22.536], [8.619, 4.845, 17.053], [6.891, 4.635, 24.299], [5.207, 4.678, 20.27], [1.645, 3.345, 23.927], [6.784, 8.805, 19.513], [3.395, 4.636, 24.298], [6.904, 0.555, 20.734], [8.644, 8.595, 23.923], [3.208, 1.679, 18.959], [1.646, 9.85, 22.34], [3.644, 8.606, 19.858], [6.973, 1.932, 18.715], [3.846, 3.723, 15.595], [3.392, 6.008, 22.825], [3.393, 9.885, 24.299], [10.394, 0.762, 22.823], [10.394, 4.638, 24.3], [3.394, 2.195, 24.354], [6.894, 7.444, 24.352], [1.589, 9.551, 20.18], [1.645, 4.599, 22.343], [10.371, 7.003, 18.848], [10.396, 3.266, 20.479], [6.77, 3.316, 20.161], [3.35, 0.491, 20.674], [5.769, 9.621, 15.299], [8.642, 4.6, 22.344], [8.644, 3.344, 23.927], [10.362, 8.424, 20.432], [10.394, 2.196, 24.351], [3.393, 7.444, 24.35], [5.144, 1.873, 22.537], [10.394, 7.447, 24.351], [8.64, 0.723, 18.926], [3.98, 7.28, 16.789], [10.439, 5.77, 20.624], [8.642, 9.849, 22.339], [8.593, 5.883, 18.844], [10.436, 0.461, 20.68], [1.385, 7.915, 14.667], [1.162, 4.469, 15.108], [8.643, 7.124, 22.536], [4.876, 5.734, 18.609], [6.885, 5.747, 20.786], [8.641, 9.621, 20.112], [7.516, 1.299, 16.727], [3.602, 3.332, 20.053], [10.379, 1.823, 19.062], [6.893, 0.759, 22.826], [6.024, 3.326, 17.45], [5.191, 0.806, 18.719], [10.393, 9.888, 24.293], [1.645, 8.595, 23.923], [5.143, 9.846, 22.342], [1.645, 1.876, 22.536], [8.579, 4.5, 20.283], [1.664, 4.43, 20.184], [5.145, 4.597, 22.341], [6.894, 2.194, 24.353], [6.894, 9.886, 24.298], [5.144, 8.592, 23.925], [10.008, 6.183, 16.75], [8.643, 1.875, 22.535], [3.393, 0.759, 22.827], [3.24, 7.034, 18.667], [1.643, 7.124, 22.534], [5.262, 9.886, 20.241], [10.393, 6.01, 22.827], [5.145, 3.344, 23.925], [1.641, 5.746, 18.65], [1.767, 2.908, 16.021], [7.135, 8.299, 16.937], [9.099, 0.758, 14.768], [3.335, 5.836, 20.676], [7.119, 5.897, 16.384], [7.622, 9.877, 13.385], [3.195, 2.032, 13.025], [10.246, 6.178, 14.02], [9.218, 8.666, 18.215], [3.306, 1.629, 17.007], [8.795, 3.388, 15.658], [0.243, 9.465, 16.09], [10.272, 1.603, 16.895], [5.305, 6.182, 14.347], [5.26, 1.52, 15.613], [3.81, 8.262, 14.445], [2.419, 10.025, 12.571], [1.524, 0.466, 18.759], [8.763, 3.285, 18.512], [5.064, 5.129, 16.439]]}, "run_times": ["melt and quench of 2 cells with the learned potential PET-MAD, 64 runs (165 atoms): 2,107 to 7,137 s each on 4 vCPUs (AMD EPYC, Intel Xeon).", "r²SCAN relaxation, 128 runs (165 atoms): 450 to 18,720 s each on 16 vCPUs (AMD EPYC, Intel Xeon).", "HSE06 single point, 4 runs (165 atoms): 809 to 3,202 s each on 16 vCPUs (AMD EPYC, Intel Xeon)."]}